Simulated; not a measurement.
{"material": "Pbcn W₂C(101) on Pm-3m Sc₃InN(110)", "family": "joints between two conductors", "design": {"substrate": "Sc3InN", "film": "W2C", "fit": 1}, "method": "One abrupt interface between two stoichiometric slabs in vacuum, at 0 K, with the film strained to the substrate. Indices are on the axes of each space group's standard setting. Each crystal was relaxed beforehand in r²SCAN+rVV10 in VASP. The learned potential PET-MAD ranked its faces and endings, and with D3 chose the arrangement, and but for magnetic metals and some other magnets set the film's thinning and inner displacements and each slab's far face, which DFT holds as they are. r²SCAN+rVV10 in our DFT code (PAW, 480 eV, dipole correction) relaxed up to 6 Å on each side of the interface, and the same atoms of each slab alone, for up to three pairs of endings. The values are those of the pair with the highest work of separation less the cost of its two cuts, which is the potential's less what the bare slabs gain in DFT.", "check_against_measurements": {"summary": "The works were compared with published values for 30 pairs. The 6 pairs of solid elements, whose values rest on estimated surface energies, were 0.27 J/m² off (root mean square), but the 24 of a metal on a carbide, nitride or boride, mostly measured as liquid drops and then raised by 28% (the median by which the solid metals' calculated surface energies exceed their liquids' measured surface tensions), were 1.3 J/m² too high on average, and their differences hardly beat predicting none (1.15 against 1.26 J/m²). The work functions of 41 faces, nearly all of elements, were 0.31 eV off, and 0.11 eV too low on average. Works between other compounds, and the distance, are unchecked. About a fifth of the library was added after this comparison: most of its magnets, ordered alloys and semimetals, every crystal of over 24 atoms, and those with Pr, Nd or a noble gas.", "properties": {"work of separation": {"bar": "missed, with an error in a change of 1.18 J/m², against a bar of 0.45 and 1.44 for predicting no change", "least_change_taken_as_resolved": "1.45 J/m²"}, "contact potential": {"bar": "missed, with an error in a change of 0.41 eV, against a bar of 0.30 and 0.82 for predicting no change", "least_change_taken_as_resolved": "0.45 eV"}}}, "warnings": ["Nothing tests whether the two crystals would react, or whether this interface could be grown. Other faces, endings or oxygen contents can give very different values."], "substrate": {"formula": "Sc3InN", "space_group": "Pm-3m", "lattice_lengths_A": [4.453, 4.453, 4.453], "face": "(110)", "cells_in_the_ending": 1, "outer_planes_before_relaxing": "Sc, ScInN at 1.6 Å", "bare_work_function_eV": 2.88}, "film": {"formula": "W2C", "space_group": "Pbcn", "lattice_lengths_A": [4.705, 6.063, 5.194], "face": "(101)", "cells_in_the_ending": 1, "outer_planes_before_relaxing": "W, W₂ at 1.2 Å, WC₂ at 1.5 Å, W at 1.7 Å", "note": "The lattice lengths are the unstrained crystal's, and the bare levels the strained film's.", "bare_work_function_eV": 4.28}, "fit": "2 cells of W₂C(101) on 3 of Sc₃InN(110), with [010] along [1-10], in 84.1 Å² and 144 atoms; the film is strained by +3.9% and −4.7% in the plane and +0.4% along its normal", "values": {"work_of_separation_J_per_m2": 3.8, "shortest_distance_across_A": 2.21, "contact_potential_eV": 1.41}, "standard_errors": {}, "definitions": {"work_of_separation_J_per_m2": "The energy to part the interface into two relaxed slabs, with the film still strained.", "shortest_distance_across_A": "The shortest distance between an atom of the substrate and one of the film.", "contact_potential_eV": "The film's work function less the substrate's, on the bare faces that join."}, "search": ["the learned potential PET-MAD, with D3's dispersion, relaxed 48 placings of 3 pairs of endings, and has a work of separation of 3.91 J/m² for this one", "Sc₃InN ends, before relaxing and in one cell of its face, in Sc, ScInN at 1.6 Å", "W₂C ends, before relaxing and in one cell of its face, in W, W₂ at 1.2 Å, WC₂ at 1.5 Å, W at 1.7 Å"], "other_endings": ["in the same DFT with W₂C ending in WC₂, W₂ at 0.5 Å, W₂ at 1.7 Å, WC₂ at 2.1 Å, which ranks 0.44 J/m² behind: contact potential +1.73 eV and work of separation 3.41 J/m² (its joined cell's furthest atom, of Sc, moved 1.51 Å; less sure, for a rearranged joined cell)", "in the same DFT with W₂C ending in W₂, WC₂ at 0.4 Å, W at 0.6 Å, W₂ at 1.8 Å, which ranks 0.70 J/m² behind: contact potential +1.60 eV and work of separation 3.00 J/m² (its joined cell's furthest atom, of Sc, moved 0.63 Å)"], "bonding": "shortest distance across 2.21 Å (W–N, the film's atom first); contacts within 1.17 times their covalent radii and 0.7 Å of both atoms' shortest: W–N 2.4 per nm² at 2.21–2.22 Å, C–Sc 3.6 per nm² at 2.23–2.57 Å, W–Sc 14.3 per nm² at 2.70–3.16 Å, W–In 3.6 per nm² at 3.00–3.42 Å", "structure": {"cell_A": [[0.0, 6.298, 0.0], [-13.359, 0.0, 0.0], [0.0, 0.0, 38.4]], "symbols": "Sc Sc In N Sc Sc Sc In N Sc Sc Sc In N Sc Sc Sc In N Sc Sc Sc In N Sc Sc Sc In N Sc Sc Sc In N Sc Sc Sc In N Sc Sc Sc In N Sc Sc Sc In N Sc Sc Sc In N Sc Sc Sc In N Sc W C C W W W W C C W W W W C C W W W W C C W W W W C C W W W W C C W W W W C C W W W W C C W W W W C C W W W W C C W W W W C C W W W W C C W W W W C C W W W W C C W W W", "substrate_atoms": 60, "positions_from_the_learned_potential_A": [[-6.68, 1.7, 6.95], [-8.91, 6.15, 8.12], [-8.91, 3.01, 8.31], [-6.68, 0.08, 8.23], [-6.68, 4.6, 9.61], [-6.68, 1.48, 9.9], [-8.91, 3.15, 11.36], [-8.91, 6.25, 11.35], [-6.68, 3.13, 11.36], [-6.68, 1.57, 12.92], [-6.68, 4.72, 12.92], [-8.86, 0.0, 14.45], [-8.87, 3.13, 14.43], [-6.66, 6.25, 14.51], [-6.63, 4.53, 16.05], [-6.62, 1.42, 16.24], [-9.06, 3.08, 17.54], [-8.97, 0.07, 17.46], [-6.82, 3.06, 17.65], [-7.18, 4.85, 19.08], [-2.23, 1.7, 6.95], [-4.46, 6.15, 8.12], [-4.46, 3.01, 8.31], [-2.23, 0.08, 8.23], [-2.23, 4.6, 9.61], [-2.23, 1.48, 9.9], [-4.46, 3.15, 11.36], [-4.45, 6.25, 11.35], [-2.23, 3.13, 11.36], [-2.23, 1.57, 12.92], [-2.23, 4.72, 12.92], [-4.45, 6.25, 14.52], [-4.44, 3.06, 14.52], [-2.25, 6.25, 14.55], [-2.29, 4.54, 16.11], [-2.29, 1.43, 16.33], [-4.52, 2.87, 18.32], [-4.5, 6.06, 17.73], [-2.08, 3.09, 17.74], [-1.79, 4.92, 19.13], [-11.14, 1.7, 6.95], [-0.0, 6.15, 8.12], [-0.0, 3.01, 8.31], [-11.14, 0.08, 8.23], [-11.13, 4.6, 9.61], [-11.13, 1.48, 9.9], [-0.0, 3.15, 11.36], [-0.0, 6.25, 11.35], [-11.14, 3.13, 11.36], [-11.13, 1.57, 12.92], [-11.13, 4.72, 12.92], [-0.06, 6.3, 14.5], [-0.04, 3.14, 14.46], [-11.13, 0.02, 14.4], [-11.11, 4.76, 15.88], [-11.12, 1.58, 15.96], [-13.16, 3.11, 17.6], [-13.24, 0.04, 17.5], [-11.1, 3.27, 17.28], [-10.98, 4.91, 18.92], [-7.28, 3.37, 31.23], [-8.69, 1.95, 31.45], [-5.3, 3.52, 31.3], [-10.06, 3.4, 30.83], [-9.85, 0.48, 30.74], [-5.33, 1.78, 29.84], [-5.43, 5.04, 29.77], [-6.77, 0.29, 29.62], [-3.41, 5.01, 29.51], [-8.06, 4.97, 29.27], [-8.1, 1.83, 29.26], [-3.56, 0.27, 28.06], [-3.59, 3.43, 28.05], [-4.94, 1.84, 27.79], [-8.26, 3.44, 27.77], [-6.25, 3.48, 27.47], [-6.32, 0.3, 27.46], [-8.38, 1.87, 26.32], [-8.43, 5.02, 26.31], [-9.78, 0.33, 26.02], [-6.42, 5.01, 26.02], [-4.41, 5.02, 25.71], [-4.48, 1.88, 25.72], [-6.56, 0.29, 24.57], [-6.62, 3.45, 24.57], [-7.95, 1.83, 24.26], [-4.59, 3.45, 24.3], [-9.25, 3.46, 23.91], [-9.34, 0.26, 23.91], [-4.68, 1.85, 22.87], [-4.75, 5.03, 22.88], [-6.09, 0.3, 22.52], [-9.43, 5.02, 22.35], [-7.42, 4.98, 22.19], [-7.54, 1.8, 22.19], [-9.48, 0.38, 20.88], [-9.6, 3.37, 20.95], [-4.09, 1.89, 20.58], [-7.59, 3.39, 20.73], [-5.57, 3.39, 20.88], [-5.55, 0.45, 20.52], [-7.39, 1.8, 19.34], [-0.6, 3.37, 31.23], [-2.01, 1.95, 31.45], [-11.98, 3.52, 31.3], [-3.38, 3.4, 30.83], [-3.18, 0.48, 30.74], [-12.01, 1.78, 29.84], [-12.11, 5.04, 29.77], [-0.09, 0.29, 29.62], [-10.09, 5.01, 29.51], [-1.38, 4.97, 29.27], [-1.43, 1.83, 29.26], [-10.24, 0.27, 28.06], [-10.27, 3.43, 28.05], [-11.62, 1.84, 27.79], [-1.58, 3.44, 27.77], [-12.92, 3.48, 27.47], [-13.0, 0.3, 27.46], [-1.7, 1.87, 26.32], [-1.75, 5.02, 26.31], [-3.1, 0.33, 26.02], [-13.1, 5.01, 26.02], [-11.09, 5.02, 25.71], [-11.16, 1.88, 25.72], [-13.19, 0.28, 24.56], [-13.25, 3.46, 24.56], [-1.21, 1.85, 24.3], [-11.25, 3.43, 24.22], [-2.57, 3.46, 24.05], [-2.61, 0.32, 23.99], [-11.33, 1.79, 22.77], [-11.42, 4.95, 22.71], [-12.75, 0.28, 22.5], [-2.73, 5.07, 22.6], [-0.73, 4.94, 22.24], [-0.79, 1.91, 22.26], [-2.79, 0.4, 21.18], [-2.96, 3.47, 21.29], [-10.97, 1.77, 20.57], [-1.03, 3.47, 20.7], [-12.39, 3.34, 20.62], [-12.62, 0.48, 20.43], [-1.4, 1.84, 19.44]], "relaxed_positions_A": [[-6.68, 1.7, 6.95], [-8.91, 6.15, 8.12], [-8.91, 3.01, 8.31], [-6.68, 0.08, 8.23], [-6.68, 4.6, 9.61], [-6.68, 1.48, 9.9], [-8.91, 3.15, 11.36], [-8.91, 6.25, 11.35], [-6.68, 3.13, 11.36], [-6.68, 1.57, 12.92], [-6.68, 4.72, 12.92], [-8.87, 0.0, 14.45], [-8.88, 3.14, 14.43], [-6.67, 6.26, 14.5], [-6.67, 4.57, 16.07], [-6.67, 1.46, 16.21], [-9.05, 3.09, 17.56], [-8.99, 0.08, 17.47], [-6.84, 3.11, 17.65], [-7.2, 4.85, 19.1], [-2.23, 1.7, 6.95], [-4.46, 6.15, 8.12], [-4.46, 3.01, 8.31], [-2.23, 0.08, 8.23], [-2.23, 4.6, 9.61], [-2.23, 1.48, 9.9], [-4.46, 3.15, 11.36], [-4.45, 6.25, 11.35], [-2.23, 3.13, 11.36], [-2.23, 1.57, 12.92], [-2.23, 4.72, 12.92], [-4.46, 6.27, 14.57], [-4.45, 3.1, 14.54], [-2.24, 6.26, 14.56], [-2.28, 4.59, 16.15], [-2.26, 1.48, 16.29], [-4.51, 2.93, 18.26], [-4.53, 6.1, 17.76], [-2.08, 3.1, 17.76], [-1.73, 4.93, 19.17], [-11.14, 1.7, 6.95], [-0.0, 6.15, 8.12], [-0.0, 3.01, 8.31], [-11.14, 0.08, 8.23], [-11.13, 4.6, 9.61], [-11.13, 1.48, 9.9], [-0.0, 3.15, 11.36], [-0.0, 6.25, 11.35], [-11.14, 3.13, 11.36], [-11.13, 1.57, 12.92], [-11.13, 4.72, 12.92], [-0.04, 6.3, 14.5], [-0.04, 3.14, 14.46], [-11.13, 0.03, 14.4], [-11.11, 4.77, 15.9], [-11.13, 1.6, 15.98], [-13.18, 3.14, 17.59], [-13.22, 0.08, 17.51], [-11.11, 3.27, 17.32], [-11.0, 4.91, 18.93], [-7.25, 3.36, 31.24], [-8.66, 1.93, 31.46], [-5.27, 3.51, 31.31], [-10.03, 3.38, 30.84], [-9.83, 0.46, 30.75], [-5.3, 1.77, 29.85], [-5.4, 5.03, 29.78], [-6.74, 0.27, 29.64], [-3.38, 5.0, 29.52], [-8.03, 4.96, 29.28], [-8.08, 1.82, 29.28], [-3.53, 0.25, 28.07], [-3.56, 3.42, 28.06], [-4.91, 1.83, 27.8], [-8.23, 3.43, 27.78], [-6.22, 3.46, 27.48], [-6.29, 0.29, 27.47], [-8.35, 1.86, 26.33], [-8.4, 5.0, 26.33], [-9.75, 0.32, 26.03], [-6.39, 4.99, 26.03], [-4.38, 5.01, 25.72], [-4.45, 1.87, 25.73], [-6.55, 0.29, 24.6], [-6.59, 3.45, 24.58], [-7.95, 1.83, 24.27], [-4.57, 3.45, 24.3], [-9.22, 3.51, 23.93], [-9.32, 0.23, 23.94], [-4.66, 1.82, 22.88], [-4.72, 5.04, 22.89], [-6.08, 0.3, 22.56], [-9.42, 5.03, 22.34], [-7.39, 4.98, 22.23], [-7.53, 1.81, 22.22], [-9.42, 0.38, 20.85], [-9.59, 3.35, 21.01], [-4.09, 1.89, 20.58], [-7.57, 3.37, 20.73], [-5.55, 3.41, 20.89], [-5.57, 0.47, 20.56], [-7.39, 1.76, 19.33], [-0.57, 3.36, 31.24], [-1.98, 1.93, 31.46], [-11.95, 3.51, 31.31], [-3.35, 3.38, 30.84], [-3.15, 0.46, 30.75], [-11.98, 1.77, 29.85], [-12.08, 5.03, 29.78], [-0.06, 0.27, 29.64], [-10.06, 5.0, 29.52], [-1.35, 4.96, 29.28], [-1.4, 1.82, 29.28], [-10.21, 0.25, 28.07], [-10.24, 3.42, 28.06], [-11.59, 1.83, 27.8], [-1.55, 3.43, 27.78], [-12.9, 3.46, 27.48], [-12.97, 0.29, 27.47], [-1.67, 1.86, 26.33], [-1.73, 5.0, 26.33], [-3.07, 0.32, 26.03], [-13.07, 4.99, 26.03], [-11.06, 5.01, 25.72], [-11.13, 1.87, 25.73], [-13.17, 0.26, 24.55], [-13.22, 3.47, 24.55], [-1.19, 1.84, 24.31], [-11.22, 3.43, 24.22], [-2.55, 3.46, 24.05], [-2.59, 0.29, 24.01], [-11.28, 1.77, 22.78], [-11.4, 4.94, 22.72], [-12.74, 0.27, 22.49], [-2.7, 5.05, 22.6], [-0.7, 4.89, 22.25], [-0.78, 1.89, 22.27], [-2.8, 0.38, 21.19], [-2.94, 3.45, 21.3], [-10.96, 1.75, 20.57], [-1.01, 3.41, 20.7], [-12.37, 3.33, 20.64], [-12.62, 0.48, 20.42], [-1.4, 1.8, 19.41]], "largest_force_eV_per_A": 0.049}, "run_times": ["structure search with the learned potential PET-MAD and D3 (144 atoms): 464 s on 16 vCPUs (AMD EPYC).", "r²SCAN+rVV10 relaxation of a slab in our DFT code, 7 runs (60 to 144 atoms): 102 to 955 s each on 16 vCPUs (AMD EPYC, Intel Xeon).", "r²SCAN+rVV10 single point of a slab in our DFT code, 3 runs (144 atoms): 245 to 419 s each on 60 vCPUs (AMD EPYC).", "r²SCAN+rVV10 single point of a slab in our DFT code, 4 runs (60 to 84 atoms): 89 to 201 s each on 16 vCPUs (AMD EPYC, Intel Xeon)."]}